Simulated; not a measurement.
{"formula": "Gd3YO6", "space_group": "R-3", "property": "magnetic ground state among collinear orders", "method": {"name": "r²SCAN", "program": "dft", "known_error": "On compounds whose moments are Gd's in our tests, it told rightly whether a magnet has a net moment or is an antiferromagnet in 74 of 88, and gave a net moment to 14 of the 68 antiferromagnets."}, "notes": ["The moments are spins alone, and a site's is that within a sphere whose radius is about 0.4 of its atom's shortest bond.", "The gap in r²SCAN is typically 20 to 30% too narrow, by our tests."], "caution": "Some of these results are doubtful; see the notes after them.", "values": {"magnetic_order": "antiferromagnetic", "kind_of_order_is_decided_in_this_method": true, "net_moment_μB_per_formula_unit": 0.0, "site_moments_μB": {"Gd": [6.84, -6.84]}, "list_of_orders": [{"order": "the ground state's order (spins opposed in all of the Gd–Gd pairs at 3.55 Å, all at 3.59 Å and all at 3.63 Å)", "energy_meV_per_magnetic_atom": -3.6}, {"order": "spins opposed in all of the Gd–Gd pairs at 3.55 Å, all at 3.59 Å and 1/3 at 3.63 Å", "energy_meV_per_magnetic_atom": -3.2}, {"order": "spins opposed in none of the Gd–Gd pairs at 3.55 Å, all at 3.59 Å and all at 3.63 Å", "energy_meV_per_magnetic_atom": -2.9}, {"order": "spins opposed in 2/3 of the Gd–Gd pairs at 3.55 Å, 1/3 at 3.59 Å and all at 3.63 Å", "energy_meV_per_magnetic_atom": -2.9}, {"order": "parallel spins", "energy_meV_per_magnetic_atom": 0}]}, "structure": {"cell": {"a": 9.728, "c": 11.404}, "sites": [["Gd", "18f", 0.0386, 0.2657, 0.2096], ["Y", "3a", 0, 0, 0], ["Y", "3b", 0, 0, 0.5], ["O", "18f", 0.0279, 0.1869, 0.8719], ["O", "18f", 0.0268, 0.2168, 0.4036]], "relaxed_in": "r²SCAN", "starting_structure": "a calculated one from the Materials Project"}, "ground_state": {"method": "r²SCAN", "program": "dft", "energy_above_hull_meV_per_atom": 15}, "notes_on_the_results": {"notes": ["By their coarse meshes of k-points, the list's energies can be several meV off.", "Spins are opposed in all of the Gd–Gd pairs at 3.55 Å and in all at 3.59 Å. The spins form alternating (001) layers, 1.0 to 2.8 Å apart.", "This is the lowest state found from 13 collinear starts. The list's distances and energies, per Gd, are from rougher runs with fewer k-points, on the structure relaxed from parallel spins. With the full k-points, and relaxed only where that promised a gain, this state lies 3.6 meV per Gd below parallel spins. The list leaves out further states, from −2.7 up."]}}